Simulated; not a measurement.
{"formula": "RbPuSiS4", "space_group": "P-1", "property": "electric field gradients and quadrupole couplings", "method": {"name": "r²SCAN+rVV10", "program": "dft", "known_error": "In our tests on 74 crystals, none a known magnet or with a U, 83 quadrupole couplings lay typically 10% from the measured ones, but small ones can be far off, and in four salts with nearly degenerate d orbitals Fe's Mössbauer splittings were mostly 1.6 to 3 times too large."}, "notes": ["The gradients are for atoms at rest. Vzz is the tensor's principal value of largest size. A coupling is the size of eQVzz/h, for the isotope's tabulated quadrupole moment Q (Stone, IAEA, INDC(NDS)-0833, 2021). A site's number counts its element's sites in the structure's order.", "Spin–orbit coupling is left out, which can move the gradients at and beside Pu. In our tests it moved some heavy elements' by next to nothing, and Bi's in Bi₂Se₃ by over half.", "The gradients are those of the magnetic state, whose order, uneven filling of the orbitals or slight distortion can give a site a gradient or an asymmetry that the structure's symmetry forbids. Where it makes a site's atoms differ, the largest is given. An NQR line leaves out the hyperfine field of that order, which would split it.", "The remaining notes are on the crystal's structure and ground state.", "A partly filled 5f shell has several states in r²SCAN, and a calculation can end in one that is up to 0.1 eV per atom above the lowest, with another gap and another ranking of the magnetic orders. An order of the 5f electrons can distort a crystal far more here than it really does: in our tests it strained a cubic one by 3.5%.", "r²SCAN puts the filled 5f levels of plutonium too high and the empty ones too low, so the real gap may be much wider than r²SCAN's.", "With spin–orbit coupling a gap in r²SCAN+rVV10 is usually too narrow, so it needn't be nearer the real one than the gap without.", "r²SCAN+rVV10 can choose the wrong magnetic order, or give one to a crystal that really has none."], "caution": "The crystal's structure or ground state is in some doubt; see the notes after the results.", "values": {"sites": {"Rb": {"Vzz_1e21_V_per_m2": 2.67, "asymmetry": 0.13, "Vzz_axis": "at 60° to its shortest bond (to S)", "isotope": "87Rb", "quadrupole_coupling_size_MHz": 8.61, "highest_NQR_line_MHz": 4.32}, "Pu": {"Vzz_1e21_V_per_m2": null}, "Si": {"Vzz_1e21_V_per_m2": -1.19, "asymmetry": 0.37}, "S1": {"Vzz_1e21_V_per_m2": 9.9, "asymmetry": 0.2, "isotope": "33S", "quadrupole_coupling_size_MHz": 16.6, "highest_NQR_line_MHz": 8.36}, "S2": {"Vzz_1e21_V_per_m2": 8.51, "asymmetry": 0.25, "isotope": "33S", "quadrupole_coupling_size_MHz": 14.3, "highest_NQR_line_MHz": 7.21}, "S3": {"Vzz_1e21_V_per_m2": 7.88, "asymmetry": 0.03, "isotope": "33S", "quadrupole_coupling_size_MHz": 13.2, "highest_NQR_line_MHz": 6.61}, "S4": {"Vzz_1e21_V_per_m2": 9.02, "asymmetry": 0.13, "isotope": "33S", "quadrupole_coupling_size_MHz": 15.1, "highest_NQR_line_MHz": 7.59}}}, "structure": {"cell": {"a": 6.458, "b": 6.64, "c": 8.888, "alpha": 89.67, "beta": 71.6, "gamma": 85.09}, "sites": [["Rb", "2i", 0.2267, 0.25, 0.0638], ["Pu", "2i", 0.2683, 0.2857, 0.5477], ["Si", "2i", 0.287, 0.7477, 0.3218], ["S", "2i", 0.0869, 0.764, 0.1755], ["S", "2i", 0.0949, 0.7267, 0.5644], ["S", "2i", 0.4821, 0.5111, 0.7275], ["S", "2i", 0.4884, 0.9901, 0.2966]], "relaxed_in": "r²SCAN+rVV10", "starting_structure": "a calculated one from the Alexandria database"}, "ground_state": {"method": "r²SCAN+rVV10", "program": "dft", "energy_above_hull_meV_per_atom": 0, "magnetic_order": "ferromagnetic", "kind_of_order_is_decided_in_this_method": false}, "notes_on_the_results": {"notes": ["In 10²¹ V/m², Vzz comes out as +19.5 (asymmetry 0.68) at Pu. That isn't given as a value, since the f shell may be partly filled, and this calculation can't be relied on for which of its orbitals are filled.", "The remaining notes are on the crystal's structure and ground state.", "The crystal's relaxation began in space group P2_1/m with 14 atoms in the primitive cell, and didn't keep that symmetry.", "The ground state's moments on plutonium are the spins alone, without the orbital moments that spin–orbit coupling brings. The real moments on plutonium, and their order, may be quite different, or they may vanish.", "The magnetic order is undecided, since an order that lay near or below parallel spins in rougher runs has no final run on this structure."]}, "run_times": {"this_property": ["r²SCAN+rVV10 single point with electric field gradients (28 atoms, 72 k-points, spin-polarised): 5.4 min on 16 vCPUs (Intel Xeon)."]}}